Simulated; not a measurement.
{"formula": "LiScPu2S4", "space_group": "P2/m", "property": "magnetic ground state among collinear orders", "method": {"name": "r²SCAN", "program": "dft", "known_error": "On compounds of Ce, Yb and the actinides in our tests, it told rightly whether a magnet has a net moment or is an antiferromagnet in 29 of 41, and gave moments to 30 of 43 that have no magnetic order."}, "notes": ["The moments are spins alone, and a site's is that within a sphere whose radius is about 0.4 of its atom's shortest bond.", "A label such as Pu1 counts that element's sites, in the structure's order.", "The values with spin–orbit coupling rest on a further run, with no atom moved and the spins started along c. All the others leave it out. A small change in an actinide's spin doesn't show that the coupling matters little.", "A partly filled 5f shell has several states in r²SCAN, and a calculation can end in one that is up to 0.1 eV per atom above the lowest, with another gap and another ranking of the magnetic orders. In our tests, r²SCAN's volumes for metals with moments on plutonium ran from 6% too small to 10% too large.", "The moments on plutonium are the spins alone, without the orbital moment, which opposes the spin and is usually as large or larger. The real moments on plutonium, and their order, may be quite different, and in many such metals they vanish. With five 5f electrons plutonium's real moment is about 1 μB at most, and with six it is zero, so a larger spin here doesn't mean a larger real moment.", "The fillings of the 5f orbitals in these states weren't compared, so some of the difference between them may not be a coupling of the spins.", "DFT can miss strong correlation in the 5f bands of plutonium, so the real states at the Fermi level may be quite different.", "r²SCAN can give a metal moments that are too large, or that the real one lacks, and can choose the wrong order."], "caution": "Some of these results are doubtful; see the notes after them.", "structure": {"cell": {"a": 6.72, "b": 3.836, "c": 6.649, "beta": 108.99}, "sites": [["Li", "1a", 0, 0, 0], ["Sc", "1f", 0, 0.5, 0.5], ["Pu", "1e", 0.5, 0.5, 0], ["Pu", "1g", 0.5, 0, 0.5], ["S", "2m", 0.2269, 0, 0.7396], ["S", "2n", 0.2289, 0.5, 0.2484]], "relaxed_in": "r²SCAN", "starting_structure": "a calculated one from the Alexandria database"}, "values": {"magnetic_order": "antiferromagnetic", "kind_of_order_is_decided_in_this_method": true, "net_moment_μB_per_formula_unit": 0.0, "site_moments_μB": {"Pu1": [5.02, -5.02], "Pu2": [4.9, -4.9], "S1": [0.04, -0.04], "S2": [0.04, -0.04]}, "with_spin_orbit": {"sizes_of_spin_moments_μB": {"Pu": {"from": 4.7, "to": 4.81}}}, "without_it_on_the_same_k_points": {"sizes_of_spin_moments_μB": {"Pu": {"from": 4.9, "to": 5.02}}}, "list_of_orders": [{"order": "the ground state's order (spins opposed in none of the Pu1–Pu1 pairs at 3.83 Å, none of the Pu2–Pu2 pairs at 3.83 Å, none of the Pu1–Pu2 pairs at 3.83 Å and all of the Pu1–Pu1 pairs at 6.76 Å)", "energy_meV_per_magnetic_atom": -47}, {"order": "parallel spins", "energy_meV_per_magnetic_atom": 0}, {"order": "spins opposed in none of the Pu1–Pu1 pairs at 3.83 Å, none of the Pu2–Pu2 pairs at 3.83 Å, half of the Pu1–Pu2 pairs at 3.83 Å and none of the Pu1–Pu1 pairs at 6.76 Å", "energy_meV_per_magnetic_atom": 77}, {"order": "spins opposed in all of the Pu1–Pu1 pairs at 3.83 Å, none of the Pu2–Pu2 pairs at 3.83 Å, half of the Pu1–Pu2 pairs at 3.83 Å and all of the Pu1–Pu1 pairs at 6.76 Å", "energy_meV_per_magnetic_atom": 113}]}, "ground_state": {"method": "r²SCAN", "program": "dft", "energy_above_hull_meV_per_atom": 45}, "notes_on_the_results": {"notes": ["By their coarse meshes of k-points, the list's energies can be several meV off.", "Spins are parallel out to 6.65 Å, and opposed in all of the Pu1–Pu1 pairs at 6.72 Å and in all of the Pu2–Pu2 pairs at 6.72 Å. The spins form alternating (100) layers, 6.4 Å apart.", "This is the lowest state found from 12 collinear starts. The list's distances and energies, per Pu, are from rougher runs with fewer k-points, on the structure relaxed from parallel spins. With the two compared states relaxed and with the full k-points, this state lies 48 meV per Pu below parallel spins. The list leaves out further states, from +80 up.", "Spin–orbit coupling takes the ground state's density of states at the Fermi level from 0.29 to 0.44 per eV per atom."]}}